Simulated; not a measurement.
{"formula": "SrAg(SeO3)2", "space_group": "C2/c", "property": "lattice thermal conductivity", "of": {"temperature_K": 600}, "method": {"name": "the phonons' Boltzmann equation with three-phonon, four-phonon and isotope scattering but none by spins, and wave-like tunnelling between branches, on forces from r²SCAN", "program": "The DFT code, phono3py 4.13 and FourPhonon 1.3, with our own scripts for the force constants", "known_error": "In our test of r²SCAN near 300 K on 7 crystals with such strongly damped phonons, it was typically a factor of 1.4 from the measured value, and mostly too low. None of those was a metal or a magnet, or held hydrogen."}, "notes": ["The crystal is taken as perfectly ordered, and any mixing of its elements on one kind of site, as in a solid solution, would usually lower the conductivity, and greatly if their masses differ widely.", "The conductivity is a mean over directions, for the perfect lattice as it is at 0 K, whether or not that survives to this temperature.", "The force constants were fitted to the forces in 36 randomly displaced supercells, with Born charges found by perturbation theory with PBEsol+U, on the crystal as relaxed in that, with a U of 5 eV on Ag.", "The strongest bonds set the cubic forces' share, which says little of a loosely held atom.", "The carriers' medians are weighted by the heat that each mode carries, and that of the free path needn't be the product of the other two. These medians follow whichever modes still carry the heat, so more scattering can raise them.", "The carriers' speed along a direction is only its part that way, and the figures that name no direction are of the mean.", "Branches are counted from the lowest at each wavevector.", "The phonons' mesh has 378 wavevectors, and a listed mode's share of the heat is that of all its equivalent wavevectors together. The modes nearest Γ also stand for the longer waves that the mesh misses, so their shares, and those of the lowest frequencies, depend on the mesh. The four-phonon rates are sampled at random, so the lifetime and share of a mode that is scattered mostly that way can be far off.", "Tunnelling between branches is in the conductivity, and is left out of the shares of the heat and of the medians.", "An element's sites are numbered in the order in which the structure lists them.", "The heat capacity and the diffusivity too are the vibrations' alone.", "Wavevectors q are in the reciprocal axes of the conventional cell.", "The remaining notes are on the crystal's structure and ground state.", "r²SCAN can choose the wrong magnetic order, or give one to a crystal that really has none."], "caution": "Some of these results are doubtful; see the notes after them.", "values": {"conductivity_W_per_m_K": 1.2, "conductivity_by_axis_W_per_m_K": {"a": 0.84, "b": 1.5, "c": 1.3}, "principal_conductivities_W_per_m_K": [0.74, 1.4, 1.5], "isotopically_pure_conductivity_W_per_m_K": 1.2, "conductivity_in_100_nm_grains_W_per_m_K": 1.1, "conductivity_by_axis_within_one_100_nm_grain_W_per_m_K": {"a": 0.74, "b": 1.4, "c": 1.2}, "frequency_below_which_heat_is_carried_in_100_nm_grains_cm-1": {"50%": 47, "90%": 161}, "percent_of_heat_by_the_lowest_three_branches_in_100_nm_grains": 47, "lattice_thermal_diffusivity_mm2_per_s": 0.52, "isochoric_heat_capacity_MJ_per_m3_K": 2.35, "heat_carriers": {"median_free_path_nm": 6.0, "median_speed_km_per_s": 1.9, "median_lifetime_ps": 2.7, "percent_of_heat_capacity_that_carries_half_the_heat": 1.2}, "heat_carriers_along_the_best_direction": {"median_speed_km_per_s": 1.6, "median_lifetime_ps": 2.1, "percent_of_heat_capacity_that_carries_half_the_heat": 1.3}, "heat_carriers_along_the_worst_direction": {"median_speed_km_per_s": 1.1, "median_lifetime_ps": 4.4, "percent_of_heat_capacity_that_carries_half_the_heat": 0.46}, "frequency_below_which_heat_is_carried_cm-1": {"50%": 43, "90%": 141}, "percent_of_heat_by_frequency_cm-1": {"0 to 50": 58, "50 to 100": 26, "100 to 150": 7, "150 to 200": 2, "200 to 250": 1, "250 to 300": 1, "300 to 350": 0, "350 to 400": 0, "400 to 450": 1, "over 450": 4}, "percent_of_heat_by_branch": {"1": 18, "2": 21, "3": 13, "4": 11, "5": 8, "6": 4, "7 to 60": 26}, "modes_that_carry_the_most_heat": [{"branch": 4, "at": "q = (0, 0, 1/3)", "equivalent_wavevectors": 2, "frequency_cm-1": 30, "speed_km_per_s": 4.2, "lifetime_ps": 8.2, "percent_of_heat": 2.6}, {"branch": 3, "at": "q = (1/7, 0, 0)", "equivalent_wavevectors": 2, "frequency_cm-1": 20, "speed_km_per_s": 3.3, "lifetime_ps": 17, "percent_of_heat": 2.3}, {"branch": 2, "at": "q = (1/7, 0, 0)", "equivalent_wavevectors": 2, "frequency_cm-1": 12, "speed_km_per_s": 2.0, "lifetime_ps": 46, "percent_of_heat": 2.3}, {"branch": 2, "at": "q = (0, 0, 1/3)", "equivalent_wavevectors": 2, "frequency_cm-1": 21, "speed_km_per_s": 2.8, "lifetime_ps": 15, "percent_of_heat": 2.0}, {"branch": 2, "at": "q = (1/7, 1/9, 0)", "equivalent_wavevectors": 4, "frequency_cm-1": 22, "speed_km_per_s": 2.8, "lifetime_ps": 9.7, "percent_of_heat": 2.0}, {"branch": 2, "at": "q = (0, 1/9, 0)", "equivalent_wavevectors": 2, "frequency_cm-1": 20, "speed_km_per_s": 2.8, "lifetime_ps": 15, "percent_of_heat": 1.8}, {"branch": 3, "at": "q = (1/7, 1/9, 0)", "equivalent_wavevectors": 4, "frequency_cm-1": 36, "speed_km_per_s": 4.2, "lifetime_ps": 3.8, "percent_of_heat": 1.7}, {"branch": 3, "at": "q = (0, 1/9, 0)", "equivalent_wavevectors": 2, "frequency_cm-1": 32, "speed_km_per_s": 4.5, "lifetime_ps": 4.8, "percent_of_heat": 1.5}], "heat_capacity_weighted_anharmonic_linewidth_percent_of_frequency": 7.5, "that_linewidth_without_four_phonon_scattering_percent": 4.9, "cubic_forces_at_classical_thermal_displacements_percent_of_harmonic": 24, "four_phonon_percent_of_heat_carrying_phonons_scattering": 29, "tunnelling_percent_of_conductivity": 33}, "structure": {"cell": {"a": 7.961, "b": 5.351, "c": 15.417, "beta": 90.88}, "sites": [["Ag", "4a", 0, 0, 0], ["Sr", "4e", 0, 0.0598, 0.25], ["Se", "8f", 0.1372, 0.4977, 0.1019], ["O", "8f", 0.0367, 0.2206, 0.614], ["O", "8f", 0.0336, 0.299, 0.4087], ["O", "8f", 0.1964, 0.4362, 0.204]], "relaxed_in": "r²SCAN", "starting_structure": "a calculated one from the Open Quantum Materials Database"}, "ground_state": {"method": "r²SCAN", "program": "dft", "energy_above_hull_meV_per_atom": 58, "magnetic_order": "antiferromagnetic"}, "notes_on_the_results": {"notes": ["The direction of the lowest principal value lies 22° from a.", "The forces are those of the antiferromagnetic state that was calculated, at 0 K. Its spins then have less symmetry than the crystal, so the fit averages the force constants over their domains, and misses the harmonic forces by 0.6%. Heat that the spins carry is left out, and so is their scattering of phonons. That scattering would lower the lattice's part, above all where the spins are disordered. In our test at 300 K, MnF₂, MnO and MnTe, and NiO and Fe₂O₃ with a U, came out at 0.7 to 1.4 times their measured conductivities, but Cr₂O₃ at 3.4 times.", "The conductivity would be 31% higher without four-phonon scattering, and unchanged in the relaxation-time approximation.", "Our own correction for the longest sound waves, which phono3py's mesh samples poorly, gives 8% of the conductivity.", "The grains' walls are taken to scatter every phonon. The conductivity in grains includes 0.41 W/(m K) of tunnelling, which was calculated again with the walls' scattering added to the modes' widths. The values by axis within one grain include tunnelling.", "Tunnelling isn't calculated again for the mean values without four-phonon scattering and with one isotope of each element, but is held at 0.40 W/(m K).", "By the fitted force constants, the lowest optical mode at Γ is 34 cm⁻¹, moving the atoms mostly along a, with 37% of its kinetic energy on Se, 33% on Sr and 30% on O (13% on O3 and 12% on O1); and the lowest mode of the waves that double the cell, at q = (0, 0, 1/2), is 19 cm⁻¹, moving the atoms mostly along a, with 35% of its kinetic energy on Se, 23% on O, 22% on Sr and 20% on Ag. Under 40 cm⁻¹ the fit can be off by tens of cm⁻¹, and can hide a weak instability. A mode can be low because its atoms are heavy, so these shares needn't show which atom is held most loosely.", "At 600 K its phonons are strongly damped. Heat then also shifts their frequencies, which is left out, and can change the value by a third or more.", "A separate calculation of its harmonic spectrum, by frozen waves, found no imaginary mode at its own wavevectors.", "The remaining notes are on the crystal's structure and ground state.", "Without a U, the gap in r²SCAN of a compound with moments on an open d shell can be several times too narrow."]}, "run_times": {"this_property": ["Drawing of randomly displaced supercells: 2 s on 4 vCPUs (Intel Xeon).", "r²SCAN single point, 40 runs (spin-polarised): from 40 s (160 atoms, 2 k-points) to 5.1 min (200 atoms, 2×2×2 k-mesh) on 16 vCPUs (AMD EPYC), summing to 55 min.", "PBEsol+U single point, 3 runs (40 atoms, spin-polarised): from 15 s (16 k-points) to 29 s (64 k-points) on 16 vCPUs (AMD EPYC), summing to 62 s.", "PBEsol+U search for the lowest filling of the orbitals (40 atoms, 6 k-points, spin-polarised, light settings): 34 s on 4 vCPUs (AMD EPYC).", "PBEsol+U relaxation (40 atoms, 30 k-points, spin-polarised, 6 steps): 62 s on 16 vCPUs (AMD EPYC).", "PBEsol+U single point with band energies, 2 runs (40 atoms, 64 k-points, spin-polarised): 87 s (bands at 68 k-points) and 3.4 min (bands at 127 k-points) on 16 vCPUs (AMD EPYC).", "PBEsol+U DFPT permittivity and Born charges with their ground state (40 atoms, 36 k-points, further k-points of its own for the field's response, spin-polarised): 4.1 min on 16 vCPUs (AMD EPYC).", "phono3py and FourPhonon, phonon Boltzmann transport with three-phonon scattering and randomly sampled four-phonon processes, after a fit of force constants to given forces (20 atoms, 378 three-phonon q-points): 8.8 min on 16 vCPUs (AMD EPYC).", "Together these used 20 vCPU-hours."]}}